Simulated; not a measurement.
{"formula": "Cu3PdO6", "space_group": "P2/m", "property": "orbital make-up of the electronic states", "method": {"name": "r²SCAN, with Löwdin's projections of the states", "program": "our DFT code", "known_error": "In our tests on 61 crystals, our DFT code and VASP agreed within 0.05 eV on a centre and 1 point on a share nine times in ten, but another choice of orbitals often changes a share by 10 to 60% of itself, and typically moves a centre by 0.1 eV, or by 0.3 for an early metal's d and 0.7 for a metal's p."}, "notes": ["Our DFT code projects the states on free atoms' orbitals, made orthogonal by Löwdin's method, and our own script averages over energy, so counts and shares are approximate.", "A shell's centre is the mean energy of the middle 80% of its filled states, over all its element's atoms, and its marks are the means around their 10% and 90% points. Its count includes its share of the bonds, so a formally empty shell has one too.", "What a shell has below the lowest energy that is counted, as in the 2s bands of N, O and F, is left out, so its count can be short.", "Energies are from the Fermi level, and states are counted down to −12 eV. A shell may have gaps between its marks, so its centre is a mean and needn't be a level. Weight in a distant band can pull a mark far out, and the centre too.", "Densities of states are of both spins, and are converged to about 5%, except beside narrow peaks and in dips. Those at the Fermi level are averaged over about 0.1 eV, so beside a steep edge they take in its tail.", "The rest of the states lies in shells that aren't named, such as most elements' outer s, or in no orbital, as between the atoms. Most metals' empty p shells aren't projected on, so their neighbours' counts and shares take in part of that weight.", "The remaining notes are on the crystal's structure and ground state.", "r²SCAN binds monovalent Cu in oxides too weakly against divalent Cu and the metal, by about 0.1 eV for each Cu atom in our test against measurement. So it makes Cu₂O unstable against CuO and Cu, though the real one is stable.", "Without a U, r²SCAN can turn an insulating oxide or halide with moments into a metal.", "r²SCAN can give a metal moments that are too large, or that the real one lacks, and can choose the wrong order."], "caution": "The crystal's structure or ground state is in some doubt; see the notes after the results.", "values": {"filled_shells": {"Cu 3d": {"electrons_per_atom": 9.0, "centre_eV": -3.33, "lower_mark_eV": -5.9, "upper_mark_eV": -1.4}, "Pd 4d": {"electrons_per_atom": 7.9, "centre_eV": -4.1, "lower_mark_eV": -7.0, "upper_mark_eV": -1.6}, "O 2p": {"electrons_per_atom": 4.9, "centre_eV": -3.93, "lower_mark_eV": -6.8, "upper_mark_eV": -1.0}}, "states_at_the_fermi_level_per_eV_per_atom": 0.24, "mean_states_per_eV_per_atom_in_ranges_from_the_fermi_level": {"−1.5 to 0 eV": 0.58, "−0.3 to 0 eV": 0.41, "0 to 0.3 eV": 0.21, "0 to 1.5 eV": 0.33}, "shares_at_the_fermi_level_percent": {"O 2p": 48, "Cu 3d": 44, "Pd 4d": 4, "the rest": 4}, "states_at_the_fermi_level_per_eV_per_atom_of_its_element": {"Cu 3d": 0.35, "Pd 4d": 0.089, "O 2p": 0.19}}, "structure": {"cell": {"a": 5.831, "b": 3.021, "c": 6.056, "beta": 109.15}, "sites": [["Cu", "1a", 0, 0, 0], ["Cu", "1e", 0.5, 0.5, 0], ["Cu", "1f", 0, 0.5, 0.5], ["Pd", "1g", 0.5, 0, 0.5], ["O", "2m", 0.1262, 0, 0.3334], ["O", "2m", 0.2887, 0, 0.965], ["O", "2n", 0.402, 0.5, 0.662]], "relaxed_in": "r²SCAN", "starting_structure": "a calculated one from the Alexandria database"}, "ground_state": {"method": "r²SCAN", "program": "our DFT code", "energy_above_hull_meV_per_atom": 53, "magnetic_order": "ferromagnetic", "kind_of_order_is_decided_in_this_method": false}, "notes_on_the_results": {"notes": ["Within 1.5 eV of the Fermi level the density of states, per eV and atom and averaged over about 0.1 eV, is highest (0.86) at the lower end of that range. Within 1.5 eV of the Fermi level it is lowest (0.21) at +0.10 eV.", "The remaining notes are on the crystal's structure and ground state.", "The crystal's relaxation moved far from the starting structure.", "The crystal's relaxation began in space group Cmmm with 10 atoms in the primitive cell, and didn't keep that symmetry.", "The magnetic order is undecided, since an order that lay near or below parallel spins in rougher runs has no final run on this structure."]}, "run_times": {"this_property": ["Our DFT code, r²SCAN single point with density of states (10 atoms, 504 k-points, 3,168-point k-mesh for the density of states, spin-polarised): 90 s on 16 vCPUs (AMD EPYC)."]}}